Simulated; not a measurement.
{"material": "amorphous SiO₂/largely crystalline HfO₂ with an oxide layer of 50% Ac and 50% Hg", "family": "dipole layers between amorphous silica and largely crystalline hafnia", "design": {"dopant": "Hg", "codopant": "Ac", "share": 50}, "added_cations_1e14_per_cm2": {"Ac": 3.63, "Hg": 3.63}, "method": "Learned potentials made this structure. NEP89 quenched the two films, and PET-MAD relaxed them, and then, with every mass set to 25 u, melted the middle of the stack at 5000 K, held it at 3200 K for 4.5 ps, cooled it to 1400 K in 9 ps and then to 100 K, and relaxed it. r²SCAN at 500 eV (PAW, Γ point, dipole correction) then relaxed it for up to 12 steps, towards 0.12 eV/Å. Atoms tagged 0 stayed where the potentials put them, and those tagged 2 moved as one body. The undoped stacks' and crystalline oxides' values were calculated beforehand in the DFT code, with the same PAW files. A threshold shift is the vacuum step of a blank, which is the same stack with a layer of HfO₂, less this stack's.", "check_against_measurements": "This method missed its check: for six elements, differences between mean shifts were 0.32 V off, where 0.25 was allowed and predicting no change gives 0.44. That supports a large change's direction, and not its size. The other quantities are unchecked. No measured shift was compared for Ac. No measured shift was compared for Hg.", "limits": "There is no silicon channel, gate metal or fixed charge, and the layer was put at the interface by hand. The potentials have no explicit long-range electrostatics. PET-MAD's energies favour large dipoles more than r²SCAN's do, so it probably exaggerates differences between layers. The slab's free faces can set its gap. The melt's height is fixed by an assumed volume for each oxide, which the added thickness mostly repeats.", "note": "This is one small glass. Its step scatters from glass to glass by 0.6 to 1.2 V, depending on the layer, so only the mean of many is a prediction. A state's shares are as the DFT code divides it among the atoms, and another division would give other shares.", "zero_of_the_shifts": "The blank only adds HfO₂ to HfO₂, which should shift nothing, yet its vacuum step lies 0.26 ± 0.05 V from that of the stack with no layer, for an unknown cause. So the zero of these shifts is unsure by about that much, and those from the blank were mostly more negative than the measured ones.", "left_out_of_the_mean_because": "the gap was under 0.2 eV", "r2SCAN": {"vacuum_step_hafnia_less_silica_eV": -1.105, "slab_gap_eV": 0.042, "highest_filled_state_shares": {"Si": 0.0, "O": 0.94, "Hf": 0.04, "Hg": 0.02, "Ac": 0.0}, "lowest_empty_state_shares": {"Si": 0.01, "O": 0.78, "Hf": 0.03, "Hg": 0.18, "Ac": 0.01}, "threshold_shift_V": -0.761, "largest_force_left_eV_per_angstrom": 0.405, "dopants": {"Ac": {"effective_coordination_number": 5.44, "oxygen_bond_angstrom": 2.56, "share_of_its_oxygens_on_Si": 0.43, "share_of_its_oxygens_on_Hf": 0.67}, "Hg": {"effective_coordination_number": 2.17, "oxygen_bond_angstrom": 2.094, "share_of_its_oxygens_on_Si": 0.67, "share_of_its_oxygens_on_Hf": 0.22}}, "Si_O_Si_bridges": 42, "oxygens_on_one_Si": 12, "O_O_bonds": 0}, "structure_from_the_learned_potentials": {"cell_angstrom": [10.5, 10.5, 30.0], "elements": "Si O O O O Si O Si O O O O O O O O Si O O O O Si Si O Si Si Si Si O O O O O O O O O Si O O O Si Si O O O Si O Si Si Si Si O O Si O O O O O O O Si Si O O Si Si O Si O O O O O O O Hf O O O O O O Hf Hf Hf Hf Hf Hf Hf O O Hf Hf Hf Hf Hf Hf Hf Hf Hf Hf O O O O O Hf O O O Hf O O Hf O O O O O O O O O O O O O Hf O O Hf O O O O O Hf O O O O O O Hg Ac O O Hg Ac Hg Hg O O O O O Ac O Ac O", "tags": "000001100110010111111111100010001000000110111110011101001001010011111110221112121112121112222121111112212212211121221112221222122211222211122112111111111111111111", "positions_angstrom": [[9.438, 1.567, 7.622], [3.667, 6.087, 7.781], [10.252, 8.343, 6.001], [7.912, 2.169, 7.774], [0.241, 3.894, 8.903], [9.04, 1.495, 12.733], [1.578, 8.966, 15.483], [0.986, 3.529, 7.529], [6.335, 0.138, 7.536], [2.257, 2.892, 13.279], [4.494, 7.797, 14.516], [3.45, 8.221, 9.304], [4.907, 9.695, 5.644], [1.419, 2.192, 10.855], [9.073, 8.654, 8.5], [6.977, 6.724, 14.551], [7.747, 3.837, 11.437], [5.581, 0.42, 11.737], [0.07, 5.05, 11.408], [2.637, 0.425, 12.297], [9.889, 1.557, 14.152], [6.434, 6.629, 10.983], [6.18, 0.088, 13.223], [7.663, 0.811, 13.147], [9.91, 4.81, 9.945], [6.342, 1.71, 7.891], [2.511, 9.424, 8.714], [1.383, 8.343, 6.204], [9.928, 0.766, 11.571], [2.467, 2.821, 7.652], [5.47, 8.047, 7.584], [5.261, 2.635, 7.075], [5.534, 7.07, 12.256], [9.355, 0.16, 6.841], [1.267, 4.969, 6.855], [10.402, 2.577, 6.766], [9.43, 6.233, 9.241], [3.481, 10.419, 6.056], [10.253, 1.352, 9.015], [1.632, 10.256, 9.823], [5.387, 6.435, 9.738], [2.72, 5.62, 6.534], [6.493, 3.199, 15.861], [8.571, 3.851, 10.067], [5.784, 1.728, 9.402], [7.998, 3.525, 18.508], [2.595, 2.017, 11.973], [7.583, 8.795, 6.256], [6.082, 9.27, 6.721], [5.43, 1.828, 10.957], [6.916, 6.083, 16.034], [9.059, 7.708, 9.809], [2.229, 6.995, 5.771], [6.647, 9.044, 13.375], [9.071, 9.065, 6.912], [2.196, 9.582, 5.486], [8.789, 3.134, 12.544], [1.453, 8.596, 7.81], [3.56, 4.339, 5.868], [7.548, 7.677, 10.459], [3.37, 10.364, 7.696], [10.096, 8.298, 10.874], [4.518, 7.212, 8.593], [3.714, 2.834, 6.555], [9.221, 0.105, 16.288], [6.483, 2.889, 11.538], [9.196, 1.608, 15.669], [5.91, 7.667, 13.735], [5.15, 0.374, 14.417], [0.562, 0.929, 10.324], [3.963, 2.428, 11.219], [3.457, 1.497, 5.625], [0.464, 9.891, 22.488], [3.968, 2.117, 22.696], [2.447, 1.486, 16.797], [5.426, 6.029, 16.614], [3.073, 4.053, 18.388], [7.467, 0.645, 24.077], [7.672, 1.047, 18.854], [7.463, 9.891, 22.489], [2.06, 0.723, 20.356], [5.5, 3.605, 20.469], [2.096, 3.431, 20.779], [5.715, 7.052, 24.507], [5.908, 2.198, 18.934], [3.966, 0.643, 24.075], [9.3, 4.671, 17.415], [7.533, 10.049, 20.428], [3.591, 5.375, 16.961], [2.215, 8.482, 22.972], [9.216, 3.235, 22.992], [9.214, 4.609, 24.461], [2.216, 1.795, 24.512], [7.308, 10.218, 17.128], [5.716, 8.482, 22.972], [0.441, 9.94, 20.316], [9.304, 2.157, 19.393], [2.038, 2.096, 18.671], [2.72, 7.594, 19.32], [3.762, 4.618, 20.29], [3.941, 10.434, 20.406], [7.464, 5.901, 24.087], [3.965, 5.902, 24.086], [6.013, 8.55, 20.843], [9.214, 7.05, 24.507], [5.714, 9.856, 24.439], [7.775, 8.968, 18.66], [2.213, 4.609, 24.461], [5.716, 3.234, 22.993], [0.872, 8.568, 18.84], [5.62, 3.297, 17.231], [9.266, 0.658, 20.781], [0.465, 5.901, 24.085], [4.44, 6.282, 19.378], [3.963, 4.642, 22.507], [0.466, 0.645, 24.075], [2.288, 8.789, 20.931], [3.954, 1.672, 19.213], [2.037, 6.003, 20.398], [0.464, 4.643, 22.506], [5.715, 4.61, 24.46], [7.466, 4.643, 22.506], [10.358, 5.7, 16.013], [0.466, 2.12, 22.696], [9.218, 9.854, 24.44], [2.214, 7.051, 24.505], [5.6, 0.629, 17.482], [3.965, 7.365, 22.69], [0.464, 7.364, 22.689], [9.216, 8.48, 22.972], [9.412, 3.458, 20.913], [5.831, 0.721, 20.552], [2.217, 3.234, 22.992], [9.216, 1.794, 24.514], [7.465, 7.364, 22.689], [7.467, 2.119, 22.698], [2.548, 7.01, 17.359], [5.46, 3.273, 14.643], [0.434, 4.762, 20.371], [5.718, 1.794, 24.514], [2.216, 9.856, 24.44], [9.906, 2.941, 16.245], [9.141, 8.579, 20.872], [3.96, 9.89, 22.487], [6.38, 8.786, 16.3], [1.906, 10.045, 13.874], [0.533, 4.232, 14.077], [7.552, 1.899, 15.82], [2.65, 4.931, 15.31], [2.765, 6.787, 13.699], [7.25, 6.789, 19.711], [0.925, 7.204, 11.972], [3.73, 2.366, 15.414], [3.916, 9.185, 18.863], [9.704, 5.837, 19.123], [0.268, 0.904, 18.713], [7.99, 6.467, 17.208], [7.529, 4.508, 15.832], [10.403, 8.023, 16.804], [7.225, 5.348, 11.622], [4.114, 9.531, 16.346], [0.328, 3.539, 18.679]]}, "structure_after_r2SCAN": {"cell_angstrom": [10.5, 10.5, 30.0], "elements": "Si O O O O Si O Si O O O O O O O O Si O O O O Si Si O Si Si Si Si O O O O O O O O O Si O O O Si Si O O O Si O Si Si Si Si O O Si O O O O O O O Si Si O O Si Si O Si O O O O O O O Hf O O O O O O Hf Hf Hf Hf Hf Hf Hf O O Hf Hf Hf Hf Hf Hf Hf Hf Hf Hf O O O O O Hf O O O Hf O O Hf O O O O O O O O O O O O O Hf O O Hf O O O O O Hf O O O O O O Hg Ac O O Hg Ac Hg Hg O O O O O Ac O Ac O", "tags": "000001100110010111111111100010001000000110111110011101001001010011111110221112121112121112222121111112212212211121221112221222122211222211122112111111111111111111", "positions_angstrom": [[9.438, 1.567, 7.622], [3.667, 6.087, 7.781], [10.252, 8.343, 6.001], [7.912, 2.169, 7.774], [0.241, 3.894, 8.903], [9.187, 1.54, 12.663], [2.146, 9.118, 15.431], [0.986, 3.529, 7.529], [6.335, 0.138, 7.536], [2.484, 2.901, 13.199], [4.785, 7.463, 14.746], [3.45, 8.221, 9.304], [4.907, 9.695, 5.644], [1.44, 2.224, 10.822], [9.073, 8.654, 8.5], [7.428, 6.891, 14.411], [7.794, 3.891, 11.442], [5.648, 0.556, 11.737], [0.118, 5.079, 11.369], [2.792, 0.463, 12.102], [10.226, 1.637, 13.937], [6.487, 6.685, 10.987], [6.294, 0.306, 13.191], [7.843, 0.815, 13.13], [9.926, 4.825, 9.923], [6.342, 1.71, 7.891], [2.511, 9.424, 8.714], [1.383, 8.343, 6.204], [9.967, 0.745, 11.492], [2.467, 2.821, 7.652], [5.47, 8.047, 7.584], [5.261, 2.635, 7.075], [5.669, 7.14, 12.32], [9.355, 0.16, 6.841], [1.267, 4.969, 6.855], [10.402, 2.577, 6.766], [9.43, 6.233, 9.241], [3.481, 10.419, 6.056], [10.253, 1.352, 9.015], [1.646, 10.257, 9.815], [5.396, 6.483, 9.778], [2.72, 5.62, 6.534], [7.207, 3.389, 15.63], [8.59, 3.87, 10.062], [5.847, 1.75, 9.398], [8.74, 3.76, 18.302], [2.69, 2.053, 11.853], [7.583, 8.795, 6.256], [6.082, 9.27, 6.721], [5.476, 1.936, 10.915], [7.66, 6.224, 15.879], [9.096, 7.717, 9.803], [2.229, 6.995, 5.771], [6.434, 9.228, 13.466], [9.071, 9.065, 6.912], [2.196, 9.582, 5.486], [8.864, 3.168, 12.511], [1.453, 8.596, 7.81], [3.56, 4.339, 5.868], [7.594, 7.734, 10.47], [3.37, 10.364, 7.696], [10.149, 8.278, 10.869], [4.518, 7.212, 8.593], [3.714, 2.834, 6.555], [9.822, 0.19, 16.123], [6.516, 2.968, 11.542], [9.773, 1.686, 15.524], [6.116, 7.68, 13.806], [5.304, 0.846, 14.387], [0.601, 0.938, 10.29], [4.011, 2.55, 11.074], [3.457, 1.497, 5.625], [1.327, 10.207, 22.278], [4.831, 2.433, 22.486], [3.375, 1.753, 16.663], [6.315, 6.144, 16.745], [3.904, 4.389, 18.197], [8.33, 0.96, 23.866], [8.537, 1.236, 18.599], [8.325, 10.206, 22.279], [2.94, 1.023, 20.166], [6.376, 3.962, 20.216], [2.909, 3.702, 20.535], [6.577, 7.367, 24.297], [6.798, 2.462, 18.724], [4.829, 0.959, 23.865], [10.133, 4.825, 17.211], [8.391, 10.279, 20.204], [4.388, 5.644, 16.747], [3.078, 8.798, 22.762], [10.078, 3.551, 22.782], [10.076, 4.925, 24.251], [3.079, 2.11, 24.302], [7.905, 10.32, 16.966], [6.578, 8.797, 22.762], [1.302, 10.249, 20.138], [10.126, 2.386, 19.185], [2.879, 2.409, 18.547], [3.5, 7.854, 19.197], [4.589, 4.884, 20.108], [4.826, 10.731, 20.22], [8.327, 6.217, 23.876], [4.827, 6.218, 23.876], [6.824, 8.862, 20.65], [10.077, 7.366, 24.297], [6.576, 10.172, 24.229], [8.478, 9.099, 18.456], [3.076, 4.925, 24.251], [6.579, 3.549, 22.783], [1.724, 8.864, 18.695], [6.306, 3.459, 16.956], [10.094, 0.969, 20.589], [1.327, 6.216, 23.875], [5.27, 6.601, 19.328], [4.826, 4.957, 22.297], [1.329, 0.96, 23.865], [3.137, 9.095, 20.75], [4.807, 2.045, 19.09], [2.855, 6.264, 20.251], [1.327, 4.958, 22.296], [6.578, 4.925, 24.25], [8.328, 4.959, 22.296], [11.103, 5.762, 15.722], [1.328, 2.435, 22.486], [10.081, 10.17, 24.23], [3.077, 7.366, 24.295], [6.313, 0.846, 17.435], [4.828, 7.681, 22.48], [1.327, 7.68, 22.478], [10.078, 8.796, 22.762], [10.262, 3.742, 20.684], [6.719, 1.038, 20.346], [3.08, 3.549, 22.782], [10.079, 2.109, 24.304], [8.328, 7.68, 22.479], [8.33, 2.435, 22.488], [3.316, 7.203, 17.24], [6.241, 3.554, 14.342], [1.247, 5.044, 20.136], [6.581, 2.11, 24.304], [3.079, 10.172, 24.23], [10.543, 2.979, 16.09], [10.045, 8.945, 20.659], [4.823, 10.206, 22.277], [6.841, 9.02, 16.089], [2.291, 10.147, 13.795], [0.684, 4.289, 13.738], [8.148, 2.026, 15.636], [3.557, 4.633, 15.23], [3.122, 6.955, 13.454], [7.769, 6.918, 19.452], [1.11, 7.288, 11.872], [4.385, 2.737, 15.022], [4.708, 9.438, 18.715], [10.588, 6.103, 18.798], [1.133, 1.191, 18.541], [8.825, 6.663, 16.919], [8.272, 4.671, 15.563], [11.02, 8.144, 16.823], [7.29, 5.407, 11.612], [4.559, 9.795, 16.332], [1.149, 3.797, 18.437]]}, "run_times": ["melt and quench of 2 cells with the learned potential PET-MAD, 64 runs (162 atoms): 2,187 to 12,971 s each on 4 vCPUs (AMD EPYC, Intel Xeon).", "r²SCAN relaxation, 117 runs (162 atoms): 395 to 4,771 s each on 16 vCPUs (AMD EPYC, Intel Xeon).", "HSE06 single point (162 atoms): 1,364 s on 16 vCPUs (AMD EPYC)."]}